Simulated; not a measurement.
{"formula": "NiGaCrO4", "space_group": "P4_122", "property": "relaxed structure and formation energy", "method": {"name": "r²SCAN+U (U = 2.4 eV on Ni and 1 eV on Cr)", "program": "dft", "known_error": "On oxides and halides with a U in our tests, it missed measured formation enthalpies by 0.03 eV per atom and volumes by 1% on average. Its competing phases and elements may have used one too. Put on one zero, their energies agreed within 0.13 meV per atom in nine of ten, but about one magnetic run in fifty ended in another state."}, "notes": ["A learned potential took the relaxation's first steps, and DFT finished it. No distortion of lower symmetry was looked for, except any that an order of spins or orbitals brings, so the crystal may be unstable against one.", "The hull is built from a list of measured and predicted phases of these elements, in the same method. Most of those were relaxed by a learned potential and then loosely by DFT, which in a few left the potential's cell as it was.", "The energies of the metals with a U, and of O₂, F₂ and Cl₂, each have a shift that is fitted to measured formation enthalpies.", "A label such as O1 counts that element's sites, in the structure's order.", "The formation energy is relative to Ni's fitted energy, α-Ga, Cr's fitted energy and O₂'s fitted energy.", "Our list of phases has no other structure of this formula, so none was compared.", "Its gap is called direct or indirect in the zone of the magnetic cell, which is twice as large as the crystal's primitive cell and folds its bands.", "In our tests on oxides, the gap in r²SCAN with a U missed measured ones by 0.5 eV on average, and was about as often too wide as too narrow.", "r²SCAN+U can choose the wrong magnetic order, or give one to a crystal that really has none."], "values": {"formation_energy_eV_per_atom": -2.029, "energy_above_hull_meV_per_atom": 0, "band_gap_eV": 3.26, "gap_is_direct": false, "least_direct_gap_eV": 3.31, "density_g_per_cm3": 5.74, "volume_Å3_per_atom": 10.11, "magnetic_order": "antiferromagnetic", "kind_of_order_is_decided_in_this_method": true, "net_moment_μB_per_formula_unit": 0.0, "dimensions_of_bonding": 3, "is_polar": false, "nearest_neighbours_Å": {"Ga–O": 1.85, "Cr–O": 1.98, "Ni–O": 2.04}, "neighbours": {"Ni": "6 O (2 at 2.04, 2 at 2.06 and 2 at 2.08 Å) [NiO₆ octahedron, angles 85 to 95°]", "Ga": "4 O (2 at 1.85 and 2 at 1.88 Å) [GaO₄ tetrahedron]", "Cr": "6 O (2 at 1.98, 2 at 1.99 and 2 at 2.01 Å) [CrO₆ octahedron, angles 86 to 92°]", "O1": "1 Ga at 1.85 Å, 1 Cr at 1.98 Å and 2 Ni at 2.04 and 2.06 Å", "O2": "1 Ga at 1.88 Å, 2 Cr at 1.99 and 2.01 Å and 1 Ni at 2.08 Å"}, "shortest_distances_of_other_pairs_Å": {"Ni–Ni": 2.91, "Ni–Cr": 2.93, "Cr–Cr": 2.93, "Ni–Ga": 3.42, "Ga–Cr": 3.42, "Ga–Ga": 3.58}, "lowest_mixture_of_other_formulas": [{"formula": "NiGa2O4", "space_group": "P4_122", "share_of_atoms": 0.5, "formation_energy_eV_per_atom": -1.951, "structure_is_from": "OQMD"}, {"formula": "Cr2O3", "space_group": "R-3c", "share_of_atoms": 0.357, "formation_energy_eV_per_atom": -2.375, "structure_is_from": "the Materials Project"}, {"formula": "NiO", "space_group": "Fm-3m", "share_of_atoms": 0.143, "formation_energy_eV_per_atom": -1.234, "structure_is_from": "the Materials Project"}], "energy_above_that_mixture_meV_per_atom": -29}, "structure": {"cell": {"a": 5.854, "c": 8.258}, "sites": [["Ni", "4a", 0, 0.247, 0], ["Ga", "4c", 0.2503, 0.2503, 0.375], ["Cr", "4b", 0.5, 0.2481, 0], ["O", "8d", 0.0121, 0.2583, 0.7508], ["O", "8d", 0.2579, 0.4904, 0.9912]], "relaxed_in": "r²SCAN+U (U = 2.4 eV on Ni and 1 eV on Cr)", "before_relaxation": {"source": "a calculated one from the Open Quantum Materials Database", "space_group": "P4_122", "cell": {"a": 5.857, "c": 8.265}, "sites": [["Ni", "4a", 0, 0.2445, 0], ["Ga", "4c", 0.2512, 0.2512, 0.375], ["Cr", "4b", 0.5, 0.245, 0], ["O", "8d", 0.0095, 0.2553, 0.753], ["O", "8d", 0.2553, 0.4875, 0.992]]}}, "notes_on_the_results": {"notes": ["Through its 6 O, Ni shares edges with 2 Ni and 4 Cr, and corners with 6 Ga. Through its 4 O, Ga shares corners with 6 Ni and 6 Cr. Through its 6 O, Cr shares edges with 4 Ni and 2 Cr, and corners with 6 Ga.", "The relaxed crystal is itself among the listed phases, one from OQMD.", "Occupations of the d shells' natural orbitals, out of 1 for each spin, with U = 1 eV on Cr and 2.4 eV on Ni: Ni, majority 1.00 × 4, 0.99 and minority 1.00 × 2, 0.99, 0.15 × 2; Cr, majority 0.99, 0.98 × 2, 0.30 × 2 and minority 0.24 × 2, 0.09 × 2, 0.08."]}, "run_times": {"relaxation_and_ground_state": ["The learned potential PET-OMat, first guess at the structure, which DFT may not use (28 atoms): 9 s on 4 vCPUs (AMD EPYC).", "r²SCAN+U single point, 28 runs (spin-polarised): from 9 s to 30 s (both of those: 28 atoms, 36 k-points, light settings) on 16 vCPUs, summing to 7.5 min.", "r²SCAN+U single point, 14 runs (28 atoms): from 15 s (36 k-points, light settings) to 2.3 min (192 k-points, spin-polarised) on 4 vCPUs, summing to 12 min.", "r²SCAN+U single point, 2 runs (spin-polarised): 3 s (28 atoms, 36 k-points, light settings) and 5 s (56 atoms, 96 k-points) on one H100 GPU.", "r²SCAN+U relaxation, 2 runs (spin-polarised): 29 s (28 atoms, 36 k-points, 5 steps) and 39 s (56 atoms, 3×3×3 k-mesh, 4 steps) on 16 vCPUs.", "r²SCAN+U relaxation (28 atoms, 36 k-points, spin-polarised, 5 steps): 2.5 min on 4 vCPUs (Intel Xeon Platinum 8124M).", "r²SCAN+U single point with band energies, 2 runs (56 atoms, 96 k-points, spin-polarised): 5 s (bands at 19 k-points) and 6 s (bands at 32 k-points) on one H100 GPU.", "r²SCAN+U single point with band energies (56 atoms, 96 k-points, bands at 10 k-points, spin-polarised): 54 s on 16 vCPUs (AMD EPYC).", "Together these used 3.5 vCPU-hours and 19 s of an H100."]}}